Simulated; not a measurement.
{"formula": "LaY3O6", "space_group": "C2", "property": "point defect", "of": {"defect": "Zr on La's site", "site": ["La", "2a", 0, 0, 0]}, "method": {"name": "HSE06 supercell at one k-point, with the atoms held where r²SCAN left them after a search in PBEsol, and corrected for its size", "program": "VASP 6.6.1, with our DFT code for the band gap and the permittivities, and pydefect 0.10.1 for the correction"}, "notes": ["Where Zr has a partly filled d or f shell, its levels are less sure, since its structures and spins come from semilocal functionals, and a hybrid too can misplace such a shell. Much of the conduction-band bottom lies on La, whose 4f levels r²SCAN misplaces, so the defect's levels are less sure than usual.", "Each charge's spin was chosen at a k-point that splits degenerate levels, and in PBEsol unless another came close there, so a higher one may be the true one. Only the nearest neighbours are listed, so longer bonds may be left out.", "The remaining notes are on the crystal's structure and ground state.", "The gap in r²SCAN is typically 20 to 30% too narrow, by our tests."], "caution": "Some of these results are doubtful; see the notes after them.", "structure": {"cell": {"a": 15.293, "b": 10.789, "c": 10.785, "beta": 134.85}, "sites": [["La", "2a", 0, 0, 0], ["La", "2a", 0, 0.4939, 0], ["La", "4c", 0.03, 0.7764, 0.2831], ["Y", "2b", 0, 0.0609, 0.5], ["Y", "2b", 0, 0.5543, 0.5], ["Y", "4c", 0.0344, 0.2758, 0.7812], ["Y", "4c", 0.2415, 0.2789, 0.7386], ["Y", "4c", 0.2485, 0.5261, 0.9667], ["Y", "4c", 0.2487, 0.0262, 0.5339], ["Y", "4c", 0.2497, 0.2742, 0.249], ["O", "4c", 0.1056, 0.4049, 0.7045], ["O", "4c", 0.114, 0.1517, 0.0087], ["O", "4c", 0.1152, 0.1755, 0.4747], ["O", "4c", 0.1156, 0.9096, 0.5266], ["O", "4c", 0.1232, 0.3699, 0.2684], ["O", "4c", 0.1227, 0.6482, 0.2189], ["O", "4c", 0.123, 0.6698, 0.7568], ["O", "4c", 0.1317, 0.8761, 0.993], ["O", "4c", 0.1519, 0.1361, 0.7811], ["O", "4c", 0.1534, 0.6302, 0.5256], ["O", "4c", 0.1565, 0.4112, 0.0219], ["O", "4c", 0.1591, 0.9171, 0.2917]], "relaxed_in": "r²SCAN", "starting_structure": "a guess, made by putting other elements into another crystal's structure, and relaxing or resizing it with learned potentials"}, "values": {"host_band_gap_eV": 5.19, "stable_charges": null, "transition_levels": [{"charges": "+1/-1", "above_valence_band_eV": null, "below_conduction_band_eV": null}]}, "ground_state": {"method": "r²SCAN", "program": "our DFT code", "energy_above_hull_meV_per_atom": 22, "magnetic_order": "none"}, "notes_on_the_results": {"notes": ["Charges from +1 to −1 were calculated, in a supercell of 80 atoms whose images lie 10.8 Å apart. There, at one mean-value k-point, away from Γ, VASP relaxed 13 defect structures with PBEsol, and then, with r²SCAN, the best at each charge that the defect held. A relaxation stops, often at its first step in the second functional, once it is predicted to gain under 4 meV more in the first or 8 meV in the second, and that gain is counted. One that runs out of steps may have up to 50 meV left. The size correction (after Kumagai and Oba) uses a static permittivity of 14.0 to 14.2 by axis. Of three sites it is on the one that is lowest at a charge of +1, by 0.06 and 0.08 eV in PBEsol. Its other charges were started only there, and on another site its levels may differ.", "VASP then ran HSE06 on two of the defect's structures and on the perfect cell, with the atoms held. Those are the states that were stable in r²SCAN or might become so, with any other spin that lay lowest in PBEsol but that neither of the two could hold, and the hybrid hasn't tested any other charge. The valence-band top is the perfect cell's highest level, moved by r²SCAN's step from its k-point to the true top, and the gap of 5.2 eV is HSE06's by our DFT code.", "As the Fermi level rises through the gap, the defect's charge seems to go from +1 to −1. (+1/−1) isn't settled: at a charge of 0, the search for a trapped electron found only one that has at most a quarter of its orbital on any one atom, and whose depth this method can't give. Such a carrier can still be a small polaron that one atom shares with its neighbours. By r²SCAN or r²SCAN+rVV10, with the self-interaction taken out, most that we examined had over two thirds of their orbital on seven atoms. Whatever that state's energy, the charges +1 and −1 cross 4.97 eV above the valence-band top and 0.22 eV below the conduction-band bottom, so the donor level is at least that deep. The charge of −1 may not be stable at all, since the state at a charge of 0 may lie lower.", "Counting from the valence-band top, the study from r²SCAN's energies, in the same gap, has (+1/−1) unsettled at 4.95 eV.", "At a charge of +1, it has 6 O at 2.11 to 2.23 Å, where La had 6 O at 2.34 to 2.46 Å. At a charge of −1, it has 5 O at 2.08 to 2.37 Å, where La had 6 O at 2.34 to 2.46 Å (of which 1 O is now 3.06 Å away), and lies 0.4 Å off the site.", "HSE06 often makes so wide a gap too narrow, by a few tenths of an eV or, in the widest, by over 2 eV, so levels may lie further from one edge or both than is given, and one just inside the true gap may be missed."], "on_the_method": {"known_error": "Twenty donors' levels were 0.13 eV from measured ones on average, but the eight deeper than 0.1 eV were 0.3 off and the worst 1.2."}}, "run_times": {"this_property": ["Our DFT code, r²SCAN single point (40 atoms, 24 k-points): 25 s on 16 vCPUs (Intel Xeon).", "Our DFT code, HSE06 single point with band energies (40 atoms, 2×2×2 k-mesh, bands at 1 k-point): 6.3 min on 16 vCPUs (Intel Xeon).", "Our DFT code, r²SCAN single point with band energies (40 atoms, 3×3×3 k-mesh, bands at 4 k-points): 33 s on 16 vCPUs (Intel Xeon).", "Our DFT code, r²SCAN DFPT Γ-point phonons, permittivity and Born charges with their ground state (40 atoms, 24 k-points, further k-points of its own for the field's response): 4.6 min on 16 vCPUs (AMD EPYC).", "pydefect, finite-size charge corrections, 22 runs: 2 to 5 s each on 4 vCPUs, summing to 61 s.", "Its runs, timed or not, include those on the perfect crystal, and the semilocal search for the defect's structures."]}}